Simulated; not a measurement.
{"formula": "KNa2LiH4", "space_group": "Cmcm", "property": "orbital make-up of the electronic states", "method": {"name": "r²SCAN, with Löwdin's projections of the states", "program": "our DFT code", "known_error": "In our tests on 61 crystals, our DFT code and VASP agreed within 0.05 eV on a centre and 1 point on a share nine times in ten, but another choice of orbitals often changes a share by 10 to 60% of itself, and typically moves a centre by 0.1 eV, or by 0.3 for an early metal's d and 0.7 for a metal's p."}, "notes": ["Our DFT code projects the states on free atoms' orbitals, made orthogonal by Löwdin's method, and our own script averages over energy, so counts and shares are approximate.", "A shell's centre is the mean energy of the middle 80% of its filled states, over all its element's atoms, and its marks are the means around their 10% and 90% points. Its count includes its share of the bonds, so a formally empty shell has one too.", "Energies are from the valence-band top, and states are counted down to −12 eV, or −17 for K 3p. A shell may have gaps between its marks, so its centre is a mean and needn't be a level. Weight in a distant band can pull a mark far out, and the centre too.", "The shares of the highest filled and the lowest empty state are means over any states that are degenerate with them. Those within 0.3 eV can differ, since a flatter band nearby can outweigh that state.", "The remaining notes are on the crystal's structure and ground state.", "The gap in r²SCAN is typically 20 to 30% too narrow, by our tests."], "caution": "Some of these results are doubtful; see the notes after them.", "structure": {"cell": {"a": 3.449, "b": 11.771, "c": 11.597}, "sites": [["K", "4c", 0, 0.102, 0.25], ["Na", "8f", 0, 0.3662, 0.0431], ["Li", "4c", 0, 0.8314, 0.25], ["H", "4a", 0, 0, 0], ["H", "4c", 0, 0.4105, 0.25], ["H", "8f", 0, 0.2589, 0.6218]], "relaxed_in": "r²SCAN", "starting_structure": "a calculated one from the Alexandria database"}, "values": {"filled_shells": {"K 3p": {"electrons_per_atom": 6.0, "centre_eV": -13.11, "lower_mark_eV": -13.3, "upper_mark_eV": -13.0}, "H 1s": {"electrons_per_atom": 1.6, "centre_eV": -0.99, "lower_mark_eV": -2.2, "upper_mark_eV": -0.3}}, "shares_within_0.3_eV_of_the_valence_band_top_percent": {"H 1s": 95, "the rest": 5}, "shares_within_0.3_eV_of_the_conduction_band_bottom_percent": {"H 1s": 3, "the rest": 97}, "shares_of_the_highest_filled_state_percent": {"H 1s": 97, "the rest": 3}, "shares_of_the_lowest_empty_state_percent": {"H 1s": 3, "the rest": 97}}, "ground_state": {"method": "r²SCAN", "program": "our DFT code", "energy_above_hull_meV_per_atom": 18, "magnetic_order": "none"}, "notes_on_the_results": {"notes": ["The highest energy at which K 3p holds most of the states is −12.88 eV, and the next band begins 9.45 eV above that.", "The rest of the states lies in shells that aren't named, such as most elements' outer s, or in no orbital, as between the atoms. At the conduction-band bottom it is so large that the named shells are a poor description. Most metals' empty p shells aren't projected on, so their neighbours' counts and shares take in part of that weight."]}, "run_times": {"this_property": ["Our DFT code, r²SCAN single point with density of states (16 atoms, 192 k-points, 1,445-point k-mesh for the density of states): 9 s on 16 vCPUs (AMD EPYC)."]}}